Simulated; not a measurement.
{"formula": "K3AgCu2Br8", "space_group": "P-3m1", "property": "plasma frequency and Fermi velocity", "method": {"name": "r²SCAN+U+rVV10 (U = 3 eV on Cu)", "program": "The DFT code and BoltzTraP2 26.3.1", "known_error": "In our tests on 28 metals, its plasma frequencies missed the measured ones by 13% in the median and were mostly too high, most of all in the magnets Fe and FeSn, at 1.7 and 2.6 times the measured."}, "notes": ["BoltzTraP2 interpolated the bands from 182 irreducible k-points. The sums over the Fermi surface are at 300 K, without spin–orbit coupling. The plasma frequency is Drude's, unscreened. All electrons are taken to have one mean free path λ, which isn't calculated. Correlations that make electrons heavier are left out.", "These figures depend on the U, and this method can leave a real Mott insulator metallic.", "These are the figures of the magnetic order that is given, and can change much with that order.", "The remaining notes are on the crystal's structure and ground state.", "r²SCAN+U+rVV10 can choose the wrong magnetic order, or give one to a crystal that really has none."], "caution": "Some of these results are doubtful; see the notes after them.", "structure": {"cell": {"a": 7.244, "c": 9.288}, "sites": [["K", "1a", 0, 0, 0], ["K", "2d", "1/3", "2/3", 0.3943], ["Ag", "1b", 0, 0, 0.5], ["Cu", "2d", "1/3", "2/3", 0.8141], ["Br", "2d", "1/3", "2/3", 0.0598], ["Br", "6i", 0.1668, 0.8332, 0.6814]], "relaxed_in": "r²SCAN+U+rVV10 (U = 3 eV on Cu)", "starting_structure": "a calculated one from the Alexandria database"}, "values": {"plasma_frequency_eV": 1.11, "rms_fermi_velocity_1e5_m_per_s": 2.16, "resistivity_times_mean_free_path_1e-16_ohm_m2": 93.3, "lowest_plasma_frequency_eV": 0.14, "highest_plasma_frequency_eV": 1.36, "resistivity_times_mean_free_path_along_best_axis_1e-16_ohm_m2": 62.7, "resistivity_times_mean_free_path_along_worst_axis_1e-16_ohm_m2": null}, "ground_state": {"method": "r²SCAN+U+rVV10", "program": "dft", "energy_above_hull_meV_per_atom": 67, "magnetic_order": "antiferromagnetic", "kind_of_order_is_decided_in_this_method": false}, "notes_on_the_results": {"notes": ["The plasma frequency is 1.36 eV in the ab plane and 0.14 along c, with a root mean square of 1.11. On their own k-mesh, these sums have 0.31 states per eV and atom at the Fermi level.", "The resistivity times λ is 62.7 × 10⁻¹⁶ Ω m² in the ab plane and 3900 along c, with a harmonic mean of 93.3. A product of over 999 isn't given as a value, since it is only rough, and the k-mesh's noise can make it far too low.", "A plasma frequency under 0.2 eV may be mostly the k-mesh's noise.", "The remaining notes are on the crystal's structure and ground state.", "The magnetic order is undecided, since the lowest states are too close to rank with confidence.", "The ground state's Fermi level lies about 0.2 eV below a gap of about 3.0 eV, with 2 holes between them for every 14 atoms.", "The crystal comes out as a metal with its U, which suits insulators: a U favours moments, and an order of charges or orbitals that would open a gap can be missed."]}, "run_times": {"this_property": ["r²SCAN+U+rVV10 single point with band energies, 5 runs (14 atoms, 288 k-points, spin-polarised): from 43 s (bands at 31 k-points) to 4.7 min (bands at 320 k-points) on 16 vCPUs (Intel Xeon), summing to 13 min.", "BoltzTraP2, band interpolation and Boltzmann transport, 3 runs (14 atoms, 8 bands): from 2 s (31 irreducible k-points) to 3 s (182 irreducible k-points) on 4 vCPUs (Intel Xeon), summing to 7 s.", "Together these used 3.5 vCPU-hours."]}}